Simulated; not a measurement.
{"capacitor": "A film of wurtzite AlN (0001), 8 cation planes thick, at the polar bulk's lattice, between Mo-ended MoN(0001) electrodes", "model": "It's a periodic stack at 0 K, which starts as one domain with abrupt, coherent interfaces, though the search may move their outermost anions. One slab of the electrode joins the film's top to the next image's bottom, which shorts the capacitor. The cell's area is 58.3 Å², each plane has 7 of the film's cations, and the electrodes are strained onto it. Unless a change is named, the film starts stoichiometric, in whole bilayers. Polarisation is counted from the flat, layered form's, so it points to the metal-polar face.", "method": "Plane-wave PAW DFT in VASP 6.6.1 at 520 eV, with 4 irreducible k-points, Gaussian smearing of 0.15 eV and no spin. For each face the learned potential PET-MAD proposed structures, from a basin-hopping search of the registry and the outermost atoms' places, at one orientation of the electrode. Where it found several low ones, they were ranked by three DFT steps each, in a film of 6 cation planes whose middle was held as in the bulk. The whole stack's atoms and its third cell vector were then relaxed in r²SCAN+rVV10, with PET-MAD proposing the steps. Every other method is a single point on that structure. A barrier is the distance from the Fermi level to the film's band edge, extrapolated to its outermost cations along the straight line of the electrostatic potential at its middle's atoms, whose slope is the field. In a polar (001) fluorite that line is fitted with a tail from each face, which falls to 31% a plane, so its field is the one that the middle would have without the faces' distortions. r²SCAN+rVV10's edges are those of a crystal that repeats the film's middle, on a Γ-centred mesh and without spin–orbit coupling. Each other method's edges are those, moved by its difference from r²SCAN+rVV10 in the bulk. r²SCAN+rVV10, PBEsol, LDA and RPBE, whose gaps are too small, are each self-consistent in the whole stack, as is TASK, whose gap is wider. The values with HSE06's edges keep r²SCAN+rVV10's potential and Fermi level in the stack. The polarisation is the Berry phase of the crystal that repeats the middle, and the displacement field adds the electrons' response to the film's field, by PBEsol's optical permittivity. A layer's offset is null where it lacks a fifth or more of the bulk's anions. A contact is a pair within 1.2 times the sum of its covalent radii, and isn't a bond where anions lie between two metals.", "known_errors": "These ideal interfaces miss our marks against measured ones, which are rough, oxidised and full of defects. Our 52 barriers with HSE06's edges are a mean of 0.6 eV (28%) off, counting three that we couldn't calculate as wholly wrong, and their changes between electrodes 0.47 eV (94%), with 71% of signs right. In GaN the Fermi level always came out too near the valence band, by up to 1.2 eV. In our own tests, HSE06 in the whole stack differed from its edges alone by a mean of 0.15 eV, and by up to 0.7 (25%). An electrode twice as thick moved two stacks' barriers by up to 0.07 eV (3%), and Quantum ESPRESSO matched VASP's PBEsol barriers to a mean of 0.01 eV (under 1%). The barriers' changes on switching also miss our mark. Eight are a mean of 0.7 eV (130%) from measured ones, which is worse than guessing no change. SrRuO₃'s screening length on BaTiO₃ is 2.1 and 3.4 times two measured ones. An electrode twice as thick moved two stacks' changes by 0.05 eV (14 and 10%). Faces of nearly the same energy can have very different barriers, and the search can miss a lower one. Between HfO₂, Hf₀.₅Zr₀.₅O₂ and ZrO₂ on one electrode, beyond the usual shift between those films, 30% of the barriers differed by over 0.25 eV (14% of their mean), and the worst by 2.5 eV, which can reverse the change on switching. So such a difference may come from the face that was found, and not from the film or electrode.", "numerical_checks": "The relaxation took 4 DFT points, and left a largest force of 0.028 eV/Å. A single point with spin ended with moments of up to 0.34 µB, on Mo, and an energy 0.027 eV a cell lower. A finer k-mesh moves PBEsol's barriers by up to 0.006 eV (0.1% of its gap), and the voltage across the film from 0.625 to 0.616 V (by 1%). Spin moves r²SCAN+rVV10's barriers by up to 0.003 eV (0.1% of its gap), and the voltage across the film from 0.645 to 0.650 V (by 1%).", "the_film's_bulk": {"lattice": "stress-free", "atoms_in_its_cell": 4, "that_cell's_r²SCAN+rVV10_edges_A": [3.101, 3.101, 4.968], "angles_deg": [90.0, 90.0, 120.0], "gaps_eV": {"r²SCAN+rVV10": 4.93, "PBEsol": 4.22, "LDA": 4.32, "RPBE": 4.34, "TASK": 6.01, "HSE06": 5.67}, "the_polar_phase's_r²SCAN+rVV10_polarisation_across_the_film_uC_per_cm2": 135.2, "its_PBEsol_optical_permittivity": 4.7}, "the_electrodes": {"crystal": "NiAs-type MoN", "face": "Mo-ended MoN(0001)", "r²SCAN+rVV10_bulk_a_b_c_A": [2.852, 2.852, 5.681], "principal_strains_to_fit_the_film_percent": [-4.1, -4.1], "atomic_planes": 9, "atoms_in_its_first_plane": {"Mo": 9}}, "on_switching": {"about": "The downward state is the upward one inverted. Each polarity has its own lowest interfaces, so these include any change in their bonding or registry, which a real electrode may not follow. The effective screening length is ε₀ times the barrier's change over the displacement field's, and is negative where that bonding outweighs the imperfect screening.", "either_electrode": {"electron_barrier_with_the_polarisation_pointing_away_less_towards_it_eV": {"r²SCAN+rVV10": -0.65, "PBEsol": -0.62, "LDA": -0.62, "RPBE": -0.65, "TASK": -0.67, "the_methods_agree_in_sign": "yes", "PBEsol_on_a_finer_k-mesh": -0.62, "r²SCAN+rVV10_with_spin": -0.65}, "r²SCAN+rVV10_effective_screening_length_A": -0.021}}, "polarised_upwards": {"outcome": "It stays polar, with 101% of the bulk's polarisation across its middle.", "between_the_outermost_cation_planes_A": 17.46, "barriers_at_the_bottom_and_top_eV": {"HSE06's edges on r²SCAN+rVV10's line-up": {"for_electrons": [2.56, 3.2], "for_holes": [3.13, 2.48]}, "r²SCAN+rVV10": {"for_electrons": [2.46, 3.11], "for_holes": [2.48, 1.83]}, "PBEsol": {"for_electrons": [2.0, 2.63], "for_holes": [2.23, 1.61]}, "LDA": {"for_electrons": [2.1, 2.72], "for_holes": [2.24, 1.62]}, "RPBE": {"for_electrons": [2.07, 2.72], "for_holes": [2.28, 1.63]}, "TASK": {"for_electrons": [3.23, 3.89], "for_holes": [2.8, 2.13]}, "PBEsol_on_a_finer_k-mesh": {"for_electrons": [2.01, 2.62], "for_holes": [2.23, 1.61]}, "r²SCAN+rVV10_with_spin": {"for_electrons": [2.46, 3.11], "for_holes": [2.48, 1.83]}}, "upward_field_in_the_film_MV_per_cm": {"r²SCAN+rVV10": 3.7, "PBEsol": 3.6, "LDA": 3.6, "RPBE": 3.7, "TASK": 3.8}, "r²SCAN+rVV10_in_the_middle": {"upward_polarisation_of_its_structure_at_no_field_uC_per_cm2": 136.8, "upward_displacement_field_uC_per_cm2": 138.4, "strain_across_the_film_percent": 0.2}, "r²SCAN+rVV10_cation_planes_from_the_bottom": {"height_A": [0.0, 2.49, 4.97, 7.46, 9.95, 12.44, 14.93, 17.46], "cations'_offset_above_their_layer's_anions_A": [0.6, 0.59, 0.6, 0.6, 0.6, 0.6, 0.6, 0.64], "that_offset_in_the_bulk_A": [0.59, 0.59, 0.59, 0.59, 0.59, 0.59, 0.59, 0.59], "states_at_the_Fermi_level_per_eV_and_cation": [0.016, 0.0013, 0.00015, 2.1e-05, 9e-05, 0.00055, 0.0084, 0.035], "cations'_mean_Bader_charge_e": [2.39, 2.4, 2.4, 2.4, 2.4, 2.4, 2.4, 2.14]}, "r²SCAN+rVV10_interfaces": {"bottom": {"outermost_cations_to_the_electrode's_first_plane_A": 2.65, "that_plane's_buckling_A": 0.08, "outermost_non-metals'_heights_beyond_those_cations_A": {"N": [0.47, 0.47, 0.47, 0.66, 0.66, 0.66, 0.8]}, "contacts_from_the_film_to_the_electrode": [{"pair": "N–Mo", "per_nm2": 20.6, "shortest_and_mean_A": [2.19, 2.35]}, {"pair": "Al–Mo", "per_nm2": 20.6, "shortest_and_mean_A": [2.73, 2.97]}], "Bader_charge_of_the_electrode's_nearer_half_e_per_nm2": 4.1, "outermost_non-metals'_mean_Bader_charges_e": {"N": -2.16}, "search": "Of 192 structures relaxed on PET-MAD, no other was distinct and low enough to try in DFT."}, "top": {"outermost_cations_to_the_electrode's_first_plane_A": 2.64, "that_plane's_buckling_A": 0.17, "outermost_non-metals'_heights_beyond_those_cations_A": {"N": [-0.66, -0.65, -0.64, -0.63, -0.63, -0.63, -0.63]}, "contacts_from_the_film_to_the_electrode": [{"pair": "Al–Mo", "per_nm2": 22.3, "shortest_and_mean_A": [2.77, 2.96]}], "Bader_charge_of_the_electrode's_nearer_half_e_per_nm2": -3.79, "outermost_non-metals'_mean_Bader_charges_e": {"N": -2.4}, "search": "PET-MAD relaxed 192 structures, and DFT tried 4. In J/m² over the chosen one they had 0.00, 0.31, 0.29, 0.44 in r²SCAN+rVV10, roughly, and 0.00, 0.09, 0.21, 0.27 on PET-MAD."}}, "r²SCAN+rVV10_structure": {"formula": "N92Al56Mo45", "cell_A": [[-1.55, 8.056, 0.0], [-7.752, 2.685, 0.0], [-0.633, 0.774, 34.452]], "only_these_atoms_are_printed": "those from 0.7 Å inside the outermost cations' planes to 3.7 Å outside", "atoms_x_y_z_A": "Mo -7.75 5.18 -2.70; Mo -5.59 6.82 -2.70; Mo -5.24 4.12 -2.70; Mo -8.70 10.40 -2.63; Mo -3.09 6.06 -2.63; Mo -8.34 7.71 -2.62; Mo -2.73 3.34 -2.62; Mo -1.94 0.71 -2.62; Mo -6.17 9.40 -2.62; N -1.55 6.27 -0.80; N -6.22 3.58 -0.66; N -7.74 6.29 -0.66; N -4.63 6.25 -0.66; N -1.59 0.86 -0.47; N -3.04 3.57 -0.47; N -6.21 9.02 -0.47; Al -6.20 5.38 -0.06; Al -0.02 0.01 0.00; Al -7.72 8.08 0.01; Al -3.09 5.34 0.01; Al -4.68 8.06 0.01; Al -4.63 2.72 0.02; Al -1.52 2.66 0.02; N -3.12 5.36 16.80; N -7.77 8.08 16.81; N -1.52 2.70 16.82; N -4.65 8.06 16.82; N -4.65 2.67 16.83; N -6.19 5.36 16.83; N -0.01 0.02 16.83; Al -7.71 6.31 17.45; Al -1.60 6.28 17.45; Al -6.20 3.57 17.46; Al -1.55 0.92 17.46; Al -3.08 3.56 17.46; Al -4.65 6.26 17.46; Al -6.22 8.94 17.47; Mo -0.09 0.46 20.01; Mo -5.81 4.96 20.03; Mo -5.27 2.28 20.05; Mo -6.33 7.60 20.10; Mo -0.68 3.14 20.11; Mo -2.71 1.38 20.12; Mo -3.69 6.74 20.13; Mo -1.14 5.83 20.15; Mo -3.20 4.08 20.18"}}, "run_times": ["r²SCAN+rVV10 relaxation of the film's bulk crystal in VASP (4 atoms): 126 s on 32 vCPUs (AMD EPYC).", "r²SCAN+rVV10, PBEsol, LDA, RPBE, TASK band edges of the film's bulk crystal in VASP (4 atoms): 22 s on 32 vCPUs (AMD EPYC).", "HSE06 band edges of the film's bulk crystal in VASP (4 atoms): 49 s on 32 vCPUs (AMD EPYC).", "r²SCAN+rVV10 Berry phases and PBEsol optical permittivity of the film's bulk crystal in VASP (4 atoms): 206 s on 32 vCPUs (Intel Xeon).", "r²SCAN+rVV10 relaxation of an electrode's bulk crystal in VASP (4 atoms): 337 s on 16 vCPUs (Intel Xeon).", "search for an interface's structure with the learned potential PET-MAD, 2 runs (137 atoms): 710 to 815 s each on 32 vCPUs (AMD EPYC).", "first relaxation of a capacitor with the learned potential PET-MAD, 5 runs (165 to 193 atoms): 14 to 18 s each on 8 vCPUs (AMD EPYC, Intel Xeon).", "r²SCAN+rVV10 relaxation of a capacitor in VASP, with steps from PET-MAD, 5 runs (165 to 193 atoms): 2,676 to 3,894 s each on 32 vCPUs (AMD EPYC, Intel Xeon).", "r²SCAN+rVV10 single point of a capacitor in VASP, with Bader charges by critic2 (193 atoms): 1,250 s on 32 vCPUs (AMD EPYC).", "PBEsol, LDA, RPBE single points of a capacitor in VASP (193 atoms): 1,079 s on 32 vCPUs (AMD EPYC).", "PBEsol single point of a capacitor in VASP (193 atoms): 1,116 s on 32 vCPUs (AMD EPYC).", "r²SCAN+rVV10 single point of a capacitor with spin in VASP (193 atoms): 2,590 s on 32 vCPUs (AMD EPYC).", "TASK single point of a capacitor in VASP (193 atoms): 1,286 s on 32 vCPUs (AMD EPYC).", "r²SCAN+rVV10 band edges and Berry phase of a crystal that repeats the film's middle in VASP (4 atoms): 37 s on 32 vCPUs (AMD EPYC)."]}